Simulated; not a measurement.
{"molecule": "Au(OH)", "what": "How hydroxogold ionises, takes up an electron and breaks into ions, in the gas", "formula": "HAuO", "ligands": {"OH": "hydroxo"}, "about": "Each species is calculated as one molecule in vacuum, in its lowest form found. Molecules are chosen to fill series, and some have never been made.", "series": ["The ions of M(OH), in the gas", "The ions of AuX, in the gas", "Ions by the loss of OH from M(OH), in the gas", "Ions by the loss of X from AuX, in the gas"], "method": {"program": "PySCF 2.15.1, with density fitting. Our own code converges most of its orbitals, by direct minimisation, moves the atoms, and does some of its sums in a faster order.", "structures": "Relaxed in ωB97X-D3(BJ) and def2-TZVP (def2-SVP on C and H past 12 atoms), with core potentials beyond Kr, and with diffuse s and p functions for an anion. Differences of its forces gave the harmonic vibrations. Hirshfeld's charges and spins rest on spherical, spin-restricted Hartree–Fock atoms in their ground configurations, with fractional fillings.", "search": "A neutral's shapes, conformers and spins were searched with the learned potential OrbMol-v2, and then with DFT. Each ion was relaxed in its likely spins, first in def2-SVP, from the neutral's structure, from forms that the potential proposed and, with up to 8 atoms, from stretched and bent ones. It's the lowest form that any start reached, even if its bonds changed. Other isomers weren't searched for, and may lie lower.", "energies": "Differences of single points on those structures, with all electrons and scalar relativity (X2C), in x2c-TZVPPall with diffuse s, p and d functions (on H, x2c-TZVPall with a diffuse s). Each electronic state is the lowest found in ωB97X-D3(BJ), and the other methods start from it. Open shells are unrestricted, and so is a singlet where that was found to lower it. The main method is ωB97M-V, whose VV10 term is added after convergence, and B2GP-PLYP is a double hybrid. Each species has the spin that is lowest in ωB97M-V, unless all three other functionals put another lower. PBE0, and r²SCAN more so, tend to spread a hole or an extra electron too widely, which makes such ions too stable. An anion counts only if it holds its electron, in ωB97M-V and at its own structure, since the energy of one that doesn't depends on the basis.", "CCSD(T)": "On BHandHLYP's determinant of the same state, in x2c-QZVPPall with diffuse s to f functions (on H, x2c-TZVPPall with diffuse s and p). The empty orbitals are cut to the natural ones with fillings over about 10⁻⁴, and MP2 adds the rest. The valence is correlated, with the outer core of groups 1 to 12 and the filled d shell of groups 13 and 14. It isn't extrapolated to a complete basis.", "shared_terms": "Every method's value includes the same spin–orbit shift, from two-component X2C with Boettger's screening, in a split-valence basis, with 30% exact and 70% non-collinear Slater exchange, whose spin part is scaled where a transition metal's spin would otherwise change. In tests that scaling itself lowered a state by up to 0.14 eV (2% of an ionisation energy), and which states had it isn't recorded. The shift can also miss much of a degenerate level's lowering, which matters most in small radicals of heavy metals. Adiabatic values and thresholds are for 0 K, with the same unscaled zero-point energies. Vertical ones have none. An affinity is positive where the anion lies below the neutral.", "neutrals_whose_search_was_refined_in_PBE0-D3(BJ)_in_dft": ["OH"]}, "checks_against_measurements": ["On 24 measured vertical ionisation energies of transition metals' compounds (d⁰ and d¹⁰ halides and oxides, metallocenes and two carbonyls), ωB97M-V is off by a mean of 0.22 eV (2.3%), which passes the limit of 5% that was set beforehand, as do its trends. It had no case like this one, so this counts as unchecked.", "On 23 measured adiabatic ionisation energies of transition metals' compounds (small oxides, carbonyls, Cp compounds and three monofluorides), ωB97M-V is off by a mean of 0.22 eV (2.9%), which passes the limit of 5% that was set beforehand, as do its trends. It had no case like this one, so this counts as unchecked.", "On 36 measured adiabatic electron affinities of transition metals' compounds (mostly oxides and carbonyls, with only two halides), ωB97M-V is off by a mean of 0.20 eV (9.8%), which passes the limit of 12% that was set beforehand, as do its trends. It had no case like this one, so this counts as unchecked.", "On 14 measured vertical detachment energies (two thirds of them of metal halides' closed-shell anions), ωB97M-V is off by a mean of 0.13 eV (2.7%), but that is too few to judge. It gave no value for 1 more. Its mean signed error is -2.0%, and its largest is 0.22 eV. Its differences between related molecules are 17% off, and 5 of the 5 that are clearly not zero have the right sign. The other methods' mean errors are PBE0-D3(BJ) 11.1% on 14, r²SCAN-D4 15.0% on 14, B2GP-PLYP-D3(BJ) 5.4% on 14, CCSD(T) 1.2% on 14.", "On 16 measured thresholds of dissociative ionisation (of halomethanes, three hydrides and three carbonyls), ωB97M-V is off by a mean of 0.25 eV (2.1%), which passes the limit of 3% that was set beforehand, as do its trends. It had no case like this one, so this counts as unchecked.", "Vertical affinities and the other thresholds have no check of their own."], "check_of_the_search": "120 of these molecules, of up to 25 atoms, were drawn at random and calculated again from other starts, with twice the search. Of 63 main-group ones, 59 kept their ionisation energies and adiabatic affinity within 0.05 eV (about 0.5% of an ionisation energy), and in 1 a value changed by over 0.2 eV or only one search found the ion. Of 57 with a transition metal, 54 kept their ionisation energies and adiabatic affinity within 0.05 eV (about 0.5% of an ionisation energy), and in none a value changed by over 0.2 eV or only one search found the ion.", "check_in_a_second_code": "Psi4 1.11 repeated ωB97M-V's single points for 56 small molecules drawn at random, from its own first guess and with no search for the electronic state. Of 99 adiabatic ionisation energies and affinities, 88 agree within 0.02 eV (about 0.2% of an ionisation energy, or 1% of an affinity), and 9 differ by over 0.1 eV. In 8 of those Psi4's total energies are the higher, as they would be if it stopped in a higher state. The median difference is 0.3 meV. ", "doubts": ["Some of these results are doubtful; see the notes after them."], "ionisation": {"vertical_ionisation_energy": {"eV": {"ωB97M-V": 9.8, "PBE0-D3(BJ)": 9.82, "r²SCAN-D4": 9.87, "B2GP-PLYP-D3(BJ)": 10.09, "CCSD(T)": 10.02}, "agreement": "They agree on its sign, and span 0.29 eV (3% of ωB97M-V's).", "of_which_eV": {"spin–orbit": -0.03}}, "adiabatic_ionisation_energy": {"eV": {"ωB97M-V": 9.74, "PBE0-D3(BJ)": 9.81, "r²SCAN-D4": 9.92, "B2GP-PLYP-D3(BJ)": 10.04, "CCSD(T)": 10.0}, "agreement": "They agree on its sign, and span 0.30 eV (3% of ωB97M-V's).", "of_which_eV": {"zero-point": -0.04, "spin–orbit": 0.01}}, "the_ion's_relaxation_from_the_neutral's_structure_in_ωB97M-V_eV": -0.05, "the_orbital_that_is_emptied_in_ωB97M-V": {"percent_on": {"O 2p": 79, "Au 5d": 20}, "rms_radius_Å": 1.3, "without_that_electron_it_is_a": "doublet"}}, "attachment": {"vertical_electron_affinity": {"eV": {"ωB97M-V": 1.42, "PBE0-D3(BJ)": 1.53, "r²SCAN-D4": 1.66, "B2GP-PLYP-D3(BJ)": 1.53, "CCSD(T)": 1.56}, "agreement": "They agree on its sign, and span 0.24 eV (17% of ωB97M-V's).", "of_which_eV": {"spin–orbit": 0.02}}, "adiabatic_electron_affinity": {"eV": {"ωB97M-V": 1.54, "PBE0-D3(BJ)": 1.63, "r²SCAN-D4": 1.76, "B2GP-PLYP-D3(BJ)": 1.63, "CCSD(T)": 1.66}, "agreement": "They agree on its sign, and span 0.22 eV (14% of ωB97M-V's).", "of_which_eV": {"zero-point": 0.02, "spin–orbit": -0.01}}, "anion's_vertical_detachment_energy": {"eV": {"ωB97M-V": 1.72, "PBE0-D3(BJ)": 1.84, "r²SCAN-D4": 1.99, "B2GP-PLYP-D3(BJ)": 1.84, "CCSD(T)": 1.86}, "agreement": "They agree on its sign, and span 0.27 eV (16% of ωB97M-V's).", "of_which_eV": {"spin–orbit": 0.02}}, "the_ion's_relaxation_from_the_neutral's_structure_in_ωB97M-V_eV": -0.12, "the_extra_electron's_orbital_in_the_relaxed_anion_in_ωB97M-V": {"percent_on": {"Au 6s": 62, "O 2p": 17, "Au 5d": 7, "beyond the free atoms' filled and partly filled shells": 12}, "rms_radius_Å": 2.1, "without_that_electron_it_is_a": "singlet"}}, "breaking": {"a_threshold_is": "The least energy that an electron has to bring, for two parts at rest in their lowest forms. An ion can appear later than that, since no barrier or rate of breaking is calculated, and attachment happens only at the molecule's resonances, which aren't calculated either. A negative threshold means that the step gives out energy. To break a bond into neutrals or an ion pair, an electron usually has to excite the molecule first, which can take several eV more than the energy given. Only the breaks that are listed were calculated, and another, such as one within a ligand or the loss of H2 or HX, may need less.", "breaks": [{"parts": [{"species": "Au", "name": "gold atom", "spins": {"Au": "doublet", "Au⁺": "singlet", "Au⁻": "singlet"}, "in_ωB97M-V_eV": {"adiabatic ionisation energy": 8.91, "adiabatic electron affinity": 1.87}}, {"species": "OH", "name": "hydroxyl radical", "spins": {"OH": "doublet", "OH⁺": "triplet", "OH⁻": "singlet"}, "in_ωB97M-V_eV": {"adiabatic ionisation energy": 12.98, "adiabatic electron affinity": 1.7}}], "thresholds": [{"bond dissociation energy at 0 K": "Au(OH) → Au + OH", "eV": {"ωB97M-V": 2.32, "PBE0-D3(BJ)": 2.25, "r²SCAN-D4": 2.49, "B2GP-PLYP-D3(BJ)": 2.31, "CCSD(T)": 2.37}, "agreement": "They agree on its sign, and span 0.24 eV (10% of ωB97M-V's).", "of_which_eV": {"zero-point": -0.1, "spin–orbit": 0.1}}, {"dissociative ionisation": "e⁻ + Au(OH) → Au⁺ + OH + 2 e⁻", "eV": {"ωB97M-V": 11.22, "PBE0-D3(BJ)": 11.52, "r²SCAN-D4": 12.08, "B2GP-PLYP-D3(BJ)": 11.54, "CCSD(T)": 11.53}, "agreement": "They agree on its sign, and span 0.86 eV (8% of ωB97M-V's).", "of_which_eV": {"zero-point": -0.1, "spin–orbit": 0.12}, "dissociation_energy_of_Au(OH)⁺_into_these_in_ωB97M-V_eV": 1.48}, {"dissociative ionisation": "e⁻ + Au(OH) → Au + OH⁺ + 2 e⁻", "eV": {"ωB97M-V": 15.29, "PBE0-D3(BJ)": 15.2, "r²SCAN-D4": 15.48, "B2GP-PLYP-D3(BJ)": 15.24, "CCSD(T)": 15.3}, "agreement": "They agree on its sign, and span 0.28 eV (2% of ωB97M-V's).", "of_which_eV": {"zero-point": -0.14, "spin–orbit": 0.1}, "dissociation_energy_of_Au(OH)⁺_into_these_in_ωB97M-V_eV": 5.55}, {"dissociative attachment": "e⁻ + Au(OH) → Au⁻ + OH", "eV": {"ωB97M-V": 0.45, "PBE0-D3(BJ)": 0.19, "r²SCAN-D4": 0.22, "B2GP-PLYP-D3(BJ)": 0.17, "CCSD(T)": 0.09}, "agreement": "They agree on its sign, and span 0.36 eV (80% of ωB97M-V's).", "of_which_eV": {"zero-point": -0.1, "spin–orbit": 0.07}, "dissociation_energy_of_Au(OH)⁻_into_these_in_ωB97M-V_eV": 1.98}, {"dissociative attachment": "e⁻ + Au(OH) → Au + OH⁻", "eV": {"ωB97M-V": 0.61, "PBE0-D3(BJ)": 0.67, "r²SCAN-D4": 0.87, "B2GP-PLYP-D3(BJ)": 0.57, "CCSD(T)": 0.6}, "agreement": "They agree on its sign, and span 0.30 eV (49% of ωB97M-V's).", "of_which_eV": {"zero-point": -0.1, "spin–orbit": 0.1}, "dissociation_energy_of_Au(OH)⁻_into_these_in_ωB97M-V_eV": 2.15}, {"ion pair": "e⁻ + Au(OH) → Au⁺ + OH⁻ + e⁻", "eV": {"ωB97M-V": 9.52, "PBE0-D3(BJ)": 9.95, "r²SCAN-D4": 10.47, "B2GP-PLYP-D3(BJ)": 9.8, "CCSD(T)": 9.75}, "agreement": "They agree on its sign, and span 0.95 eV (10% of ωB97M-V's).", "of_which_eV": {"zero-point": -0.1, "spin–orbit": 0.12}}]}], "notes": ["In ωB97M-V the lowest dissociative ionisation here is e⁻ + Au(OH) → Au⁺ + OH + 2 e⁻, at 11.22 eV. It's the lowest in the other methods too.", "In ωB97M-V the lowest dissociative attachment here is e⁻ + Au(OH) → Au⁻ + OH, at 0.45 eV. It's the lowest in the other methods too."]}, "structures": [{"species": "Au(OH)", "spin": "singlet", "spins_relaxed": ["singlet", "triplet"], "starts_relaxed": {"by the learned potential": 14, "by DFT": 10}, "in_ωB97X-D3(BJ)": {"parts": [{"part": "Au", "count": 1, "Hirshfeld_charge_e": 0.26}, {"part": "OH", "count": 1, "distances_Å": {"Au–O": 1.961}, "Hirshfeld_charge_e": -0.26}], "zero_point_energy_eV": 0.333, "harmonic_wavenumbers_cm⁻¹": "569 951 3847", "atoms_Å": "Au 0.000 0.000 0.000; O 0.653 -0.236 1.834; H 1.260 -0.984 1.806"}}, {"species": "Au(OH)⁺", "spin": "doublet", "⟨S²⟩_in_ωB97M-V": 0.76, "spins_relaxed": ["doublet", "quartet"], "starts_relaxed": {"by the learned potential": 18, "by DFT": 6}, "in_ωB97X-D3(BJ)": {"parts": [{"part": "Au", "count": 1, "Hirshfeld_charge_e": 0.76, "Hirshfeld_spin": 0.14}, {"part": "OH", "count": 1, "distances_Å": {"Au–O": 2.026}, "Hirshfeld_charge_e": 0.24, "Hirshfeld_spin": 0.86}], "zero_point_energy_eV": 0.292, "harmonic_wavenumbers_cm⁻¹": "342 725 3639", "atoms_Å": "Au 0.000 0.000 0.000; O 0.662 -0.256 1.898; H 1.340 -0.951 2.053"}}, {"species": "Au(OH)⁻", "spin": "doublet", "⟨S²⟩_in_ωB97M-V": 0.76, "starts_relaxed": {"by the learned potential": 14, "by DFT": 5}, "in_ωB97X-D3(BJ)": {"parts": [{"part": "Au", "count": 1, "Hirshfeld_charge_e": -0.51, "Hirshfeld_spin": 0.82}, {"part": "OH", "count": 1, "distances_Å": {"Au–O": 2.113}, "Hirshfeld_charge_e": -0.5, "Hirshfeld_spin": 0.18}], "zero_point_energy_eV": 0.309, "harmonic_wavenumbers_cm⁻¹": "405 735 3837", "atoms_Å": "Au 0.000 0.000 0.000; O 0.678 -0.260 1.984; H 1.299 -0.991 1.904"}}], "notes_on_the_results": {"doubts": ["ωB97M-V is 0.35 eV from CCSD(T) for e⁻ + Au(OH) → Au⁻ + OH, so the main value is unsure."]}, "run_times": ["search over shapes, conformers and spins, with the learned potential OrbMol-v2 (3 atoms): 11 s on 4 vCPUs (AMD EPYC).", "ωB97X-D3(BJ) relaxations of a neutral species, with its vibrations, and its single points in four functionals and with spin–orbit coupling, and its ions at that structure, its Hartree–Fock orbitals and its dipole in small fields, in PySCF, 3 runs (1 to 3 atoms): 21 to 232 s each on 4 vCPUs (AMD EPYC).", "CCSD(T) in a quadruple-zeta basis, in PySCF, 3 runs (3 atoms): 70 to 212 s each on 8 vCPUs (AMD EPYC).", "search over the ions' shapes, conformers and spins, with the learned potential OrbMol-v2 (3 atoms): 24 s on 4 vCPUs (Intel Xeon).", "ωB97X-D3(BJ) relaxations of a cation, with its vibrations, and its single points in four functionals and with spin–orbit coupling, in PySCF, 3 runs (1 to 3 atoms): 16 to 103 s each on 4 vCPUs (AMD EPYC).", "ωB97X-D3(BJ) relaxations of an anion, with its vibrations, and its single points in four functionals and with spin–orbit coupling, in PySCF, 3 runs (1 to 3 atoms): 16 to 129 s each on 4 vCPUs (AMD EPYC).", "CCSD(T) in a quadruple-zeta basis, in PySCF, 6 runs (1 to 2 atoms): 8 to 85 s each on 4 vCPUs (AMD EPYC)."]}